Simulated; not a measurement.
{"what": "Modifying a surface, as before an etch: H replaced by Br, on Si₀.₅Ge₀.₅(100)-(2×1), with one H on each dimer atom", "coverage": "1 exchange in the cell, which is 0.8 per nm², or 1/8 for each (1×1) cell of the unreconstructed face", "series": "The coverage changes, through 1, 2, 4, 6 and 8 in the cell.", "method": "Plane-wave PAW DFT in our DFT code, with a smooth cutoff centred on 570 eV, a Γ-centred 3×3 mesh, a dipole correction, and Gaussian smearing of 0.02 eV, extrapolated to zero. Slabs and gases were relaxed in r²SCAN+rVV10. RPBE, rev-vdW-DF2 and HSE06 are single points on the r²SCAN+rVV10 structures and lattice, and of those only rev-vdW-DF2 has dispersion. The cell keeps the untreated lattice, so a modified layer can be strained. Energies have no zero-point, thermal or spin–orbit terms, and none is a barrier. Each slab's energy had a search for lower electronic states, spin-polarised ones included (a lighter one in HSE06). Each gas is the lowest of a few shapes, in each functional's own lowest spin, which needn't be the measured ground state.", "starting_surface": "Ge₂₈H₂₄Si₂₈, over 122.5 Å². The slab was cut from the bulk crystal, with 7 atomic layers and an H-capped back. The lowest 2 layers and their H are held. The alloy is one random arrangement, with each layer half Ge and every dimer Si–Ge, whereas Ge gathers at a real face.", "search": "Basin hopping with short anneals, on the learned potentials PET-MAD-XS and PET-MAD-S (1.6), which have no spin, tried 5,454 structures, with the added atoms on the surface, in its bonds and beneath it. The lowest structures with other added elements were also tried here, first on a learned potential. The surface's own atoms could move, but none was added or lost beyond the exchange, which fixes only the net composition. A structure didn't count if a molecule had come off (but for a hydride that hydrogen bonds hold), if two like added atoms had bonded, if one lay among the held atoms, or if it stood over 6 Å above the starting top. Nor did a plain overlayer beneath which Si and Ge had changed places, though in r²SCAN+rVV10 two such exchanges together lowered the bare face's mean reaction energies with H, F, Cl and Br by 1 to 14% (0.06 to 0.77 eV a cell). DFT calculated 5 of them and relaxed 5, with PET-MAD-S choosing the optimiser's steps. The lowest in this cell needn't be the real surface's form, nor one that it can reach.", "known_errors": "This kind's check against measurements passed for structures, and missed for energies and levels. In r²SCAN+rVV10, 25 bond lengths of adatoms on metals, Si and Ge were off by a mean 1.3% (0.03 Å), and the commonest site was right in all 30 layers, though for I on Ni(100) the lowest structure was a rebuilt one, and not the measured overlayer. It overbound H, O, Cl and I on metals by a mean 12% of the bond to the free atom (0.41 eV in 14 cases, against a mark of 8%), and by 28% in the four with a halogen. On those 14, rev-vdW-DF2 erred by 12% and RPBE by 5%. They take the lowest calculated coverage, which can be below the measured one. In r²SCAN+rVV10, eight changes of a work function, ionisation energy or electron affinity were off by a mean 38% (0.51 eV, against a mark of 25%), and 11 of 12 measured signs were right. The largest error was 87% (2.6 eV), for O on diamond, where the search found a rebuilt layer that the real surface needn't have. No binding energy was checked on a semiconductor. Against nine measured enthalpies of reactions among main-group gases, the bare electronic energies were off by a mean 2% (0.16 eV) in r²SCAN+rVV10, 8% in RPBE, 5% in rev-vdW-DF2 and 2% in HSE06. Against four of tungsten's fluorides, which also lack spin–orbit coupling, r²SCAN+rVV10 overbound by a mean 7% (0.9 eV). Removal energies haven't been checked against measurements, and aren't etch rates. They can jump by several eV between coverages, with how well the hole heals. Of about 1,600 whose remaining atoms another calculation also reached, a fifth were over 10% lower with the rest in its lowest known form. RPBE's removal energies can be far below the others'. In one test each on Si, TiN and HfO₂, relaxing the slabs in RPBE at its own volume raised them by 1, 5 and 19% (up to 0.65 eV), which closed under a fifth of that difference. A second search, twice as hard and from another seed, ended over 0.05 eV a cell above or below the first in 3 of 78 plain overlayers, and in 33 of 76 rebuilt layers. Those 33 differed by a median 3% of the mean reaction energy (0.04 eV), and four by over 10%. On the same structures and one k-point, VASP differed from our DFT code by a mean 0.7% in both 173 reaction energies (0.01 eV) and 100 removal energies (0.03 eV).", "lowest_structure_in_r²SCAN+rVV10": "The added atoms lie on the surface, and break none of its back bonds.", "reaction_energies_eV (negative is downhill)": [{"reaction": "H(surface) + HBr(g) → Br(surface) + H₂(g)", "mean_from_the_starting_surface": {"r²SCAN+rVV10": -0.93, "RPBE": -0.69, "rev-vdW-DF2": -0.92, "HSE06": -0.72}, "methods_on_its_sign": "they agree"}, {"reaction": "H(surface) + 1/2 Br₂(g) → Br(surface) + 1/2 H₂(g)", "mean_from_the_starting_surface": {"r²SCAN+rVV10": -1.45, "RPBE": -1.17, "rev-vdW-DF2": -1.36, "HSE06": -1.27}, "methods_on_its_sign": "they agree"}], "taking_off_an_atom": {"about": "The energy to take one atom of the surface into the gas, alone or with ligands from within 5 Å. PET-MAD-S ranked up to 12 unlike atoms that have enough within that reach, mostly with only their own and the nearest others, and DFT relaxed what the easiest of those left behind. That had no further search, so each value is an upper bound on its reaction's energy in this cell. A lone atom was taken from a modified site. Bonds and moves are net changes, since a like atom can drop into the hole. Only these products were tried.", "from_this_surface": [{"leaves_as": "SiBr(g)", "its_unpaired_electrons_in_r²SCAN+rVV10": 1, "energy_eV": {"r²SCAN+rVV10": 6.22, "RPBE": 5.04, "rev-vdW-DF2": 5.66, "HSE06": 6.02}, "methods_on_the_sign": "they agree", "bonds_cut": {"Si–Si": 2, "Ge–Si": 1}, "its_ligands": "It had 1 of its 1 ligand already.", "atoms_tried": 3, "largest_move_of_the_rest_Å": 1.42, "with_the_rest_in_its_lowest_known_form": {"about": "Another calculation reached a lower structure of the remaining atoms, by taking SiH off the starting surface. Getting there from this one may take several hops, which weren't calculated.", "energy_eV": {"r²SCAN+rVV10": 5.6, "RPBE": 4.44, "rev-vdW-DF2": 4.99, "HSE06": 5.3}}}], "from_the_starting_surface": [{"leaves_as": "SiH(g)", "its_unpaired_electrons_in_r²SCAN+rVV10": 1, "energy_eV": {"r²SCAN+rVV10": 6.18, "RPBE": 5.19, "rev-vdW-DF2": 5.57, "HSE06": 5.98}, "methods_on_the_sign": "they agree", "bonds_cut": {"Ge–Si": 2, "Si–Si": 1, "Si–H": 1, "Ge–H": 1}, "net_bonds_gained_by_the_rest": {"Si–H": 1}, "its_ligands": "It had 1 of its 1 ligand, but by the net change it left 1 of those behind, and took 1 from other atoms.", "atoms_tried": 10, "largest_move_of_the_rest_Å": 1.93}, {"leaves_as": "GeH(g)", "its_unpaired_electrons_in_r²SCAN+rVV10": 1, "energy_eV": {"r²SCAN+rVV10": 5.93, "RPBE": 4.78, "rev-vdW-DF2": 5.34, "HSE06": 5.79}, "methods_on_the_sign": "they agree", "bonds_cut": {"Ge–Ge": 2, "Ge–Si": 1}, "its_ligands": "It had 1 of its 1 ligand already.", "atoms_tried": 10, "largest_move_of_the_rest_Å": 1.14, "with_the_rest_in_its_lowest_known_form": {"about": "Another calculation reached a lower structure of the remaining atoms, from another starting surface on the same held atoms. Getting there from this one may take several hops, which weren't calculated.", "energy_eV": {"r²SCAN+rVV10": 5.74, "RPBE": 4.57, "rev-vdW-DF2": 5.11, "HSE06": 5.59}}}]}, "the_modified_layer": {"about": "All in r²SCAN+rVV10, as means over each group. For the surface's own atoms, two numbers are the values before and after the modification. Bonds are judged by distance. A back bond joins two of the starting surface's atoms, other than H and terminal groups, and counts as broken once it's 25% longer or another atom has gone into it. ICOHP (more negative for a stronger covalent bond, and not a bond energy) and the bond order ICOBI come from our DFT code's own, still provisional projection, and compare only between bonds of the same elements. Bader's charges are left out where their basins are in doubt. Löwdin's depend on the projection, and show only trends.", "added_atoms": [{"atoms": "1 Br, bonded to 1 Si", "height_over_those_Å": 2.08, "Bader_charge_e": -0.7, "Löwdin_charge_e": -0.2, "Br–Si": {"length_Å": 2.253, "ICOHP_eV": -6.1, "ICOBI": 0.89}}], "lowest_and_highest_added_atom_over_the_starting_top_Å": [0.5, 0.5], "mean_distance_to_the_nearest_like_added_atom_Å": {"Br": 11.07}, "the_surface's_atoms": [{"atoms": "1 Si, bonded to 1 Br of the added atoms", "rise_Å": -0.05, "Bader_charge_e": [0.76, 0.6], "change_of_Löwdin_charge_e": 0.14, "back_bonds_an_atom": {"before": 3.0, "kept": 3.0}, "kept_back_bonds": {"to": "Ge, Si", "length_Å": [2.389, 2.387], "ICOHP_eV": [-5.32, -5.31], "ICOBI": [0.927, 0.896]}}], "broken_back_bonds_in_the_cell": 0}, "levels_eV": {"about": "The edges are the highest filled and lowest empty levels on the mesh, from the vacuum over the top face. The whole slab's are often states of its untreated back. They are a thin slab's, which may be surface states, and aren't the bulk's ionisation energy or electron affinity.", "edges": {"r²SCAN+rVV10": {"before": {"whole_slab": [-5.04, -3.58]}, "after": {"whole_slab": [-5.23, -3.79]}}, "HSE06": {"before": {"whole_slab": [-5.24, -3.4]}, "after": {"whole_slab": [-5.45, -3.62]}}}, "rise_of_the_vacuum_level_over_the_held_atoms'_potential": {"r²SCAN+rVV10": 0.19, "RPBE": 0.17, "rev-vdW-DF2": 0.17, "HSE06": 0.2}}, "other_structures": {"others_that_r²SCAN+rVV10_relaxed_to_within_0.01_to_0.2_eV_a_cell": 2, "some_with_other_sites_or_bonds (which needn't be the next lowest)": [{"r²SCAN+rVV10_energy_above_this_one_eV_a_cell": 0.05, "added_atoms": "1 Br bonded to 1 Ge. Broken bonds of the surface's own: 0."}, {"r²SCAN+rVV10_energy_above_this_one_eV_a_cell": 0.86, "added_atoms": "1 Br bonded to 1 Si. Broken bonds of the surface's own: 1."}]}, "structure": {"about": "Relaxed in r²SCAN+rVV10, in Cartesian Å, and without its 53 deepest atoms.", "cell": [[11.067, 0.0, 0.0], [0.0, 11.067, 0.0], [0.0, 0.0, 30.0]], "added": ["Br 11.00 0.17 13.10"], "others": ["H 8.19 2.98 12.60", "H 2.64 8.56 12.58", "H 2.82 2.53 12.58", "H 8.38 8.17 12.55", "H 10.87 5.66 12.53", "H 5.72 5.49 12.51", "H 5.35 0.04 12.50", "Ge 7.78 3.32 11.16", "Ge 3.26 2.18 11.15", "Si 10.53 6.05 11.14", "Ge 8.80 7.78 11.13", "Ge 2.27 8.87 11.12", "Si 4.99 0.46 11.11", "Si 6.07 5.07 11.11", "Si 0.51 10.59 11.02", "Ge 4.23 4.07 9.95", "Ge 6.83 1.44 9.94", "Ge 1.29 6.98 9.93", "Si 9.77 9.60 9.90", "Ge 9.63 4.24 9.85", "Si 6.99 6.84 9.85", "Si 4.08 9.78 9.84", "Si 1.47 1.30 9.81", "Si 5.54 8.30 8.64", "Ge 8.33 11.06 8.63", "Ge 2.73 5.49 8.61"]}, "run_times": ["r²SCAN+rVV10 relaxation of the starting surface in our DFT code, with other functionals' single points (80 atoms): 508 s on 16 vCPUs (AMD EPYC).", "r²SCAN+rVV10 relaxations of a gas in our DFT code, with other functionals' single points, 6 runs (2 atoms): 29 to 682 s each on 8 vCPUs (AMD EPYC).", "relaxations with the treatment undone, on the learned potential PET-MAD-S (1.6): 69 s on 16 vCPUs (AMD EPYC).", "r²SCAN+rVV10 relaxations of the surfaces that products leave behind, in our DFT code, with other functionals' single points, 3 runs (78 atoms): 1,415 to 5,459 s each on 16 vCPUs (AMD EPYC, Intel Xeon).", "HSE06 single points in our DFT code, from r²SCAN+rVV10's states, 2 runs (80 atoms): 61 to 94 s each on one H200.", "HSE06 single points in our DFT code, from r²SCAN+rVV10's states (78 atoms): 52 s on one H100.", "basin hopping on the learned potentials PET-MAD-XS and PET-MAD-S (1.6), 2 runs (80 atoms): 629 to 923 s each on 16 vCPUs (AMD EPYC, Intel Xeon).", "r²SCAN+rVV10 relaxations of a coverage's candidates in our DFT code, with other functionals' single points, 2 runs (80 atoms): 964 to 1,660 s each on 16 vCPUs (AMD EPYC, Intel Xeon).", "relaxations with a learned potential, and not DFT (80 atoms): 1 s on one shared H100.", "a look for atoms to remove, on the learned potential PET-MAD-S (1.6): 65 s on 16 vCPUs (AMD EPYC 9755)."]}